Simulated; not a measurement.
{"property": "core-level binding energies and their shifts (XPS)", "surface": "amorphous InGaZnO₄ with 6.9 OH per nm²", "species": "What this step leaves on the surface.", "step": "First ligand exchange, on amorphous InGaZnO₄ with 6.9 OH per nm²: TiCl₄ binds at O–H and loses Cl as HCl", "equation": "O–H* + TiCl₄ → O–TiCl₃* + HCl", "notation": "A star marks what is bound to the surface.", "molecules": ["TiCl₄, titanium tetrachloride", "HCl, hydrogen chloride"], "structure_from": "r²SCAN+rVV10 in our DFT code relaxed it, after a search with a learned potential. In that functional the step's energy is -1.23 eV, where a negative one is downhill. That doesn't show that the step occurs, and the product may have lower forms.", "series": ["Core levels after a step on several surfaces: TiCl₄ binds at X–H and loses Cl as HCl, changing the surface", "Core levels after a step on amorphous InGaZnO₄ with 6.9 OH per nm²: MCl₄ binds at O–H and loses Cl as HCl, changing the central atom M", "Core levels after a step on amorphous InGaZnO₄ with 6.9 OH per nm²: TiL₄ binds at O–H and loses L as HL, changing the ligand L"], "slab": "The slab was cut from a glass that the learned potential PET-MAD-S 1.6 quenched from the melt, and that r²SCAN+rVV10 relaxed to zero stress. Its lower part is held, and carries three split water molecules. That potential placed the water, and annealed the slab, and r²SCAN+rVV10 then chose among several forms. Here its cell has 55 O, 12 Zn, 12 In, 12 Ga, 13 H, Ti and 3 Cl in all, on 1.16 nm², which makes 0.86 of the added species per nm². This is one patch of 1.2 nm² of one glass, whose sites differ from each other and from other patches'. The clean face is metastable, as a rearranged form of a slab of 105 atoms lies about 0.4 eV lower in r²SCAN+rVV10.", "definition": "A binding energy is the energy that takes one electron out of that atom's core shell, with the other electrons relaxed and the nuclei held, as in the main line of an X-ray photoelectron spectrum (XPS). It counts from the clean face's vacuum level, with the substrate's own lines held where they are on the clean face, as spectra are aligned in practice. A measured spectrum counts from the sample's Fermi level, and so lies several eV lower, so it's the distances between the lines here, the substrate's included, that compare with one. A shift is this line less the other, so that a positive one is a higher binding energy. Its initial-state part is the change in the depth of the shell's Kohn–Sham level without a hole, and its final-state part is the rest, which is negative where the hole is better screened. Satellites, multiplets and vibrations are left out.", "method": "Plane-wave PAW DFT in VASP 6.6.1, in r²SCAN, HSE06 and PBEsol, all on that one structure, with a cutoff of 450 eV, real-space projectors, Gaussian smearing of 0.05 eV, the Γ point, and the Coulomb kernel cut off across the vacuum. The PAW files are O, Zn, In_d, Ga_d, H, Ti_sv and Cl_GW. Each energy is the difference of two self-consistent total energies, with and without the hole (ΔSCF). The hole is spherical and has no spin, and the rest of the core is frozen. The runs have no spin. The electron leaves the slab. Our own classical correction turns the thin slab, with a hole in every cell, into a thick solid with one hole. It treats the hole as a charge in a layered dielectric (after Komsa and Pasquarello, Phys. Rev. Lett. 110, 095505, 2013), whose permittivity is the slab's own answer to a field in r²SCAN. With a hole the bands' fillings are held, with few or no empty bands, so VASP's warnings of too few bands and of their order are expected. The energy is minimised until a step gains under 3 meV, or for at most 16 steps (twice, if those still gain over 30), in PBEsol from the ground state's orbitals, and then in each other functional from the last one's. That aims at the state which grows out of the ground state, though where the hole pulls an empty level down, electrons can drift into it. Charges are Bader's, from critic2, and count the hole's own. They're only a rough guide to a shift, since a hole makes its atom's basin swell, and the border between two atoms of one element moves easily. So a species' gain of Bader electrons overstates what the hole draws from the slab, most of all where its atom is bonded to the surface. A bond here is a distance within about 0.4 Å of the sum of two covalent radii.", "scale": "The calculation gives only differences, so each functional is made to match one measured line of each element, which no shift depends on: Ti 2p3/2 at 453.8 eV from the Fermi level in titanium (as given by the X-Ray Data Booklet), with HSE06 made to match r²SCAN on TiCl4 gas instead; Cl 2p3/2 at 207.39 eV in HCl gas (as given by Beach, 1985); O 1s at 539.9 eV in H2O gas (as given by Ozaki et al., 2016); Ga 2p3/2 at 1116.4 eV from the Fermi level in gallium (as given by the X-Ray Data Booklet), with HSE06 made to match r²SCAN on GaMe3 gas instead; In 3d5/2 at 443.9 eV from the Fermi level in indium (as given by the X-Ray Data Booklet), with HSE06 made to match r²SCAN on InMe3 gas instead; Zn 2p3/2 at 1021.8 eV from the Fermi level in zinc (as given by the X-Ray Data Booklet), with HSE06 made to match r²SCAN on ZnMe2 gas instead. ", "known_errors": "Our lab check was on OH, water and small molecules on oxides, half of them on TiO₂. r²SCAN missed 14 measured shifts between two lines of one element in one sample by 0.30 eV on average, or 11% of their mean size (HSE06 by 0.31 eV and PBEsol by 0.29 eV), and by 1.1 at most, and had the right sign in 14 of the 14 of 0.2 eV or more. It missed 4 distances between lines of unlike elements by 0.34 eV on average, or 0.16% (HSE06 by 0.26 eV and PBEsol by 0.53 eV), and by 0.5 at most. That met our own marks. It had no case like this one, with such a species on this sort of substrate, so these values' errors may be larger. A transition metal's own line in a compound is less sure: r²SCAN missed 6 measured shifts of Ti, Cr, Fe and Co between gases by 0.45 eV on average, or 18% (HSE06 by 0.30 eV). The scale of Ti, Ga, In and Zn is set in a metallic crystal, and carries over to other materials less well. On such scales r²SCAN's binding energies of gases were off from measurements by -0.1 to +0.1 eV for Sn, -1.2 to -0.3 eV for Ti, -1.1 to -0.3 eV for Cr, +0.3 to +0.4 eV for Fe and +0.2 to +0.9 eV for Co (at most 0.3%), and no other element was tested. A distance between such a line and another element's has that error too, and shifts between like compounds should be surer. On the molecules by which we chose the PAW files, r²SCAN's shifts differed on average from those of all-electron PySCF, whose whole core relaxes, by 0.09 eV for Ti (3%; 3 molecules; 0.10 eV in the final-state part alone), 0.09 eV for Cl (3%; 7 molecules; 0.03 eV in the final-state part alone), 0.03 eV for O (2%; 8 molecules; 0.05 eV in the final-state part alone), 0.04 eV for Ga (2%; 4 molecules; 0.29 eV in the final-state part alone), 0.04 eV for In (2%; 3 molecules; 0.08 eV in the final-state part alone) and 0.14 eV for Zn (6%; 3 molecules; 0.29 eV in the final-state part alone). In tests on a few insulators and semiconductors, a line moved by 0.03 eV on average and 0.16 at most with the holes twice as far apart, at the same coverage (21 holes, in PBEsol); by 0.03 eV on average and 0.10 at most with a thicker slab (9 holes, in PBEsol); by 0.01 eV on average and 0.08 at most with a finer k-mesh (15 holes, in PBEsol); by 0.03 eV on average and 0.13 at most with a cutoff of 600 eV and exact projectors (9 holes, in r²SCAN). Between our thin slabs of one compound, the distance of the substrate's own lines from each other varies by up to about 0.4 eV (0.7 in SrTiO₃). No shift of a surface species from a free molecule was checked against measurements, and such a one also has the error of the face's vacuum level. The lines are for this coverage, and include the field of the species in the other cells. In three PBEsol tests outside metals, a quarter of the coverage moved a line by 0.14 to 0.37 eV, or 14 to 27% of the species' change to the vacuum level. A line also depends on its structure: bonds 0.02 Å shorter moved one molecule's Hf 4f by 0.22 eV.", "doubts_on_the_structure": ["Each line's atom is described by its bonds in the structure that was used."], "substrate": {"about": "Its own lines are of a hole on one atom near the clean slab's middle, which is only 5 Å under its outermost atoms, moved by their initial-state shifts to the mean of that element's atoms there.", "binding_energy_eV": {"In 3d5/2": {"r²SCAN": 448.97, "HSE06": 449.05, "PBEsol": 448.82}, "Ga 2p3/2": {"r²SCAN": 1121.72, "HSE06": 1121.84, "PBEsol": 1121.49}, "Zn 2p3/2": {"r²SCAN": 1025.85, "HSE06": 1025.97, "PBEsol": 1025.75}, "O 1s": {"r²SCAN": 534.55, "HSE06": 534.54, "PBEsol": 534.64}}, "standard_deviation_of_those_atoms'_levels_in_r²SCAN_eV": {"In": 0.35, "Ga": 0.36, "Zn": 0.21, "O": 0.43}, "electronic_permittivity_in_the_slab's_middle_in_r²SCAN": 4.0, "change_of_the_vacuum_level_from_the_clean_face's_in_r²SCAN_eV": 0.72}, "lines": [{"line": "Ti 2p3/2", "atom": "Ti1", "which_is": "Ti in Cl3Ti, bonded to 3 Cl, and to 2 O of the surface", "atoms_like_it_with_itself": 1, "bond_lengths_ang": {"Cl": [2.23, 2.31, 2.42], "surface O": [1.72, 2.03]}, "height_over_the_clean_face's_outermost_heavy_atom_ang": 0.4, "rerun": "So r²SCAN and HSE06 were run again from r²SCAN's own ground state, which stops sooner, with less of that transfer, and those are the values here. Where a transfer is real, the first value may be the better one. PBEsol's correction for the images takes the new dipole too. At first r²SCAN gave 462.46 eV.", "doubt": "Its energy was slow to settle, probably as electrons drifted into a level that the hole pulls down. So every functional's value may include some or all of that transfer, and a measured line may be split, or lie higher. ", "binding_energy_eV": {"r²SCAN": 462.71, "HSE06": 462.87, "PBEsol": 462.23}, "shifts": [{"from": "free TiCl4's Ti bonded to 4 Cl", "eV": {"r²SCAN": -2.25, "HSE06": -2.08, "PBEsol": -2.33}, "initial-state_part_in_r²SCAN_eV": -1.09, "final-state_part_in_r²SCAN_eV": -1.16}], "in_r²SCAN": {"bader_charge_without_and_with_the_hole_e": [2.12, 1.87], "species'_gain_of_bader_electrons_with_the_hole": 0.62, "correction_for_the_hole's_images_already_included_eV": 2.89}}, {"line": "Cl 2p3/2", "atom": "Cl2", "which_is": "Cl in Cl3Ti, bonded to Ti, and to Ga of the surface", "atoms_like_it_with_itself": 1, "bond_lengths_ang": {"Ti": [2.42], "surface Ga": [2.4]}, "height_over_the_clean_face's_outermost_heavy_atom_ang": 1.3, "binding_energy_eV": {"r²SCAN": 204.13, "HSE06": 204.22, "PBEsol": 204.06}, "shifts": [{"from": "free TiCl4's Cl bonded to Ti", "eV": {"r²SCAN": -1.89, "HSE06": -1.85, "PBEsol": -1.97}, "initial-state_part_in_r²SCAN_eV": -0.95, "final-state_part_in_r²SCAN_eV": -0.94}], "in_r²SCAN": {"bader_charge_without_and_with_the_hole_e": [-0.61, 0.06], "species'_gain_of_bader_electrons_with_the_hole": 0.24, "correction_for_the_hole's_images_already_included_eV": 3.01}}, {"line": "Cl 2p3/2", "atom": "Cl3", "which_is": "Cl in Cl3Ti, bonded to Ti", "atoms_like_it_with_itself": 2, "bond_lengths_ang": {"Ti": [2.23]}, "height_over_the_clean_face's_outermost_heavy_atom_ang": 2.4, "binding_energy_eV": {"r²SCAN": 203.44, "HSE06": 203.53, "PBEsol": 203.41}, "shifts": [{"from": "free TiCl4's Cl bonded to Ti", "eV": {"r²SCAN": -2.58, "HSE06": -2.53, "PBEsol": -2.62}, "initial-state_part_in_r²SCAN_eV": -1.64, "final-state_part_in_r²SCAN_eV": -0.94}], "in_r²SCAN": {"bader_charge_without_and_with_the_hole_e": [-0.56, 0.1], "species'_gain_of_bader_electrons_with_the_hole": 0.27, "range_of_the_like_atoms'_initial-state_shifts_from_this_one_eV": [0.0, 0.31], "correction_for_the_hole's_images_already_included_eV": 3.14}}, {"line": "O 1s", "atom": "O4", "which_is": "surface O bonded to H and Ga, and to Ti of the species", "atoms_like_it_with_itself": 1, "bond_lengths_ang": {"H": [0.97], "Ga": [1.94], "species Ti": [2.03]}, "height_over_the_clean_face's_outermost_heavy_atom_ang": -0.9, "binding_energy_eV": {"r²SCAN": 537.0, "HSE06": 537.08, "PBEsol": 536.89}, "shifts": [{"from": "the substrate's own line", "eV": {"r²SCAN": 2.45, "HSE06": 2.54, "PBEsol": 2.25}, "initial-state_part_in_r²SCAN_eV": 1.34, "final-state_part_in_r²SCAN_eV": 1.11}], "in_r²SCAN": {"bader_charge_without_and_with_the_hole_e": [-1.27, -0.84], "correction_for_the_hole's_images_already_included_eV": 2.83}}, {"line": "Ga 2p3/2", "atom": "Ga5", "which_is": "surface Ga bonded to 4 O, and to Cl of the species", "atoms_like_it_with_itself": 1, "bond_lengths_ang": {"O": [1.86, 1.86, 1.91, 1.94], "species Cl": [2.4]}, "height_over_the_clean_face's_outermost_heavy_atom_ang": -1.0, "binding_energy_eV": {"r²SCAN": 1122.3, "HSE06": 1122.46, "PBEsol": 1122.05}, "shifts": [{"from": "the substrate's own line", "eV": {"r²SCAN": 0.58, "HSE06": 0.62, "PBEsol": 0.56}, "initial-state_part_in_r²SCAN_eV": 0.28, "final-state_part_in_r²SCAN_eV": 0.3}], "in_r²SCAN": {"bader_charge_without_and_with_the_hole_e": [1.89, 2.26], "correction_for_the_hole's_images_already_included_eV": 2.78}}, {"line": "O 1s", "atom": "O6", "which_is": "surface O bonded to Ga, and to Ti of the species", "atoms_like_it_with_itself": 1, "bond_lengths_ang": {"Ga": [1.87], "species Ti": [1.72]}, "height_over_the_clean_face's_outermost_heavy_atom_ang": -0.5, "binding_energy_eV": {"r²SCAN": 535.84, "HSE06": 535.89, "PBEsol": 535.85}, "shifts": [{"from": "the substrate's own line", "eV": {"r²SCAN": 1.3, "HSE06": 1.35, "PBEsol": 1.2}, "initial-state_part_in_r²SCAN_eV": 1.07, "final-state_part_in_r²SCAN_eV": 0.23}], "in_r²SCAN": {"bader_charge_without_and_with_the_hole_e": [-1.07, -0.68], "correction_for_the_hole's_images_already_included_eV": 2.89}}], "agreement_of_the_functionals": {"shifts_whose_sign_they_agree_on": 6, "shifts_whose_sign_they_disagree_on": 0, "their_mean_span": "0.16 eV, or 9% of the shifts' mean size"}, "clean_face's_top_atoms'_binding_energies_in_r²SCAN_eV": ["O bonded to H, Ga and In, 2.7 Å deep: 535.99", "O bonded to H, Ga and In, 0.3 Å deep: 537.20", "Ga bonded to 4 O, 2.0 Å deep: 1121.90", "Ga bonded to 4 O, 2.5 Å deep: 1122.23", "O bonded to H and Ga, 0.0 Å deep: 536.09", "O bonded to H and Ga, 0.4 Å deep: 536.46", "O bonded to H and 2 Zn, 1.8 Å deep: 536.45", "O bonded to H, In and Zn, 0.5 Å deep: 535.83", "Ga bonded to 5 O, 1.8 Å deep: 1122.26"], "structure": {"about": "In Å, with z along the outward normal. The atoms with lines are numbered, and the rest of the species and the slab's nearest atoms follow.", "cell_ang": [[10.829, 0.0, 0.0], [0.318, 10.751, 0.0], [0.0, 0.0, 24.0]], "atoms": ["Ti1 0.00 0.00 0.00", "Cl2 2.23 -0.30 0.89", "Cl3 -0.73 0.52 2.04", "O4 0.89 -1.31 -1.26", "Ga5 2.78 -0.87 -1.37", "O6 0.18 1.48 -0.86", "Cl -1.95 -1.01 -0.69", "H 0.46 -1.46 -2.12", "O 2.65 0.68 -2.38", "O 3.38 -2.36 -2.30", "Ga 1.25 1.85 -2.35", "O 4.63 -0.59 -1.02", "H -2.07 -3.25 -1.13", "H -2.64 1.34 -1.37", "Zn 4.57 1.18 -1.65", "Ga 5.31 -1.92 -2.19", "O 0.23 1.17 -3.72", "H 6.87 0.03 -2.76", "O -2.96 1.44 -2.26", "O -2.10 -4.09 -1.63", "O 1.87 3.51 -2.76", "H 3.60 2.67 0.18", "Ga 2.64 -3.91 -2.92", "O 0.84 -4.31 -2.93", "O 6.05 -2.99 -0.76", "Zn -1.69 1.35 -3.76", "O 1.43 -1.55 -4.69", "O 6.34 -0.66 -3.20"]}, "run_times": ["the ground state of a slab in VASP, in PBEsol and then r²SCAN and then HSE06, with its answer to a field (108 atoms): 1,462 s on 16 vCPUs (Intel Xeon).", "a core hole of a slab in VASP, in PBEsol and then r²SCAN and then HSE06, 6 runs (108 atoms): 854 to 1,744 s each on 16 vCPUs (AMD EPYC, Intel Xeon).", "a core hole of a slab in VASP, in r²SCAN and then HSE06 (108 atoms): 1,928 s on 16 vCPUs (AMD EPYC)."]}